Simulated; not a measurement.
{"formula": "Na2HfSi4O11", "space_group": "C2/c", "property": "relaxed structure and formation energy", "method": {"name": "r²SCAN", "program": "dft", "known_error": "On oxides and halides in our tests, it missed measured formation enthalpies by 0.07 eV per atom and volumes by 1% on average. Its competing phases and elements may have used any of our builds. Put on one zero, their energies agreed within 0.13 meV per atom in nine of ten, but about one magnetic run in fifty ended in another state."}, "notes": ["A learned potential took the relaxation's first steps, and DFT finished it. No distortion of lower symmetry was looked for, except any that an order of spins or orbitals brings, so the crystal may be unstable against one.", "The values with spin–orbit coupling rest on a further run, with no atom moved. All the others leave it out.", "The hull is built from a list of measured and predicted phases of these elements, in the same method. Most of those were relaxed by a learned potential and then loosely by DFT, which in a few left the potential's cell as it was.", "In our tests the cohesive energies of 22 transition metals missed by 0.4 eV per atom on average, and a compound carries its elements' errors in proportion.", "A label such as Na1 counts that element's sites, in the structure's order.", "The formation energy is relative to bcc Na, hcp Hf, diamond Si and O₂ molecules.", "Our list of phases has no other structure of this formula, so none was compared.", "The gap in r²SCAN is typically 20 to 30% too narrow, by our tests."], "values": {"formation_energy_eV_per_atom": -3.03, "energy_above_hull_meV_per_atom": 0, "cohesive_energy_eV_per_atom": 6.28, "band_gap_eV": 5.33, "gap_is_direct": false, "least_direct_gap_eV": 5.42, "density_g_per_cm3": 3.63, "volume_Å3_per_atom": 13.03, "magnetic_order": "none", "formation_energy_with_spin_orbit_eV_per_atom": -3.03, "band_gap_with_spin_orbit_eV": 5.33, "least_direct_gap_with_spin_orbit_eV": 5.42, "dimensions_of_bonding": 3, "is_polar": false, "nearest_neighbours_Å": {"Si–O": 1.6, "Hf–O": 2.04, "Na–O": 2.35}, "neighbours": {"Na1": "9 O at 2.38 to 3.04 Å", "Na2": "6 O (2 at 2.35, 2 at 2.49 and 2 at 3.01 Å) [2 more O at 3.37 Å]", "Hf": "6 O (2 at 2.04, 2 at 2.08 and 2 at 2.11 Å) [HfO₆ octahedron, angles 84 to 96°]", "Si1 and Si2": "4 O at 1.60 to 1.65 Å [SiO₄ tetrahedron, angles 102 to 114°]", "O1": "2 Si at 1.63 Å (138° apart) and 1 Na at 2.38 Å", "O2": "1 Si at 1.60 Å, 1 Hf at 2.11 Å (Si–O–Hf 140°) and 2 Na at 2.44 and 2.49 Å", "O3": "2 Si at 1.62 and 1.65 Å (142° apart) and 1 Na at 3.01 Å", "O4": "2 Si at 1.62 and 1.63 Å (144° apart) and 2 Na at 2.85 and 3.04 Å", "O5": "1 Si at 1.60 Å, 1 Hf at 2.08 Å (Si–O–Hf 139°) and 1 Na at 2.35 Å", "O6": "1 Si at 1.60 Å, 1 Hf at 2.04 Å (Si–O–Hf 162°) and 1 Na at 2.66 Å"}, "shortest_distances_of_other_pairs_Å": {"Si–Si": 3.04, "Na–Si": 3.15, "Na–Na": 3.22, "Hf–Si": 3.44, "Na–Hf": 3.49}, "lowest_mixture_of_other_formulas": [{"formula": "Na2HfSi2O7", "space_group": "P-1", "share_of_atoms": 0.667, "formation_energy_eV_per_atom": -3.028}, {"formula": "SiO2", "space_group": "P3_221", "share_of_atoms": 0.333, "formation_energy_eV_per_atom": -3.021, "structure_is_from": "the Materials Project"}], "energy_above_that_mixture_meV_per_atom": -4}, "structure": {"cell": {"a": 11.028, "b": 10.086, "c": 8.575, "beta": 100.38}, "sites": [["Na", "4e", 0, 0.5761, 0.25], ["Na", "4e", 0, 0.8949, 0.25], ["Hf", "4c", 0.25, 0.25, 0], ["Si", "8f", 0.0497, 0.2826, 0.4275], ["Si", "8f", 0.236, 0.0705, 0.3592], ["O", "4e", 0, 0.3407, 0.25], ["O", "8f", 0.0566, 0.2677, 0.9687], ["O", "8f", 0.1152, 0.1401, 0.4142], ["O", "8f", 0.1427, 0.3984, 0.5058], ["O", "8f", 0.212, 0.0859, 0.8525], ["O", "8f", 0.2392, 0.3674, 0.8038]], "relaxed_in": "r²SCAN", "before_relaxation": {"source": "a guess, made by putting other elements into another crystal's structure, and relaxing or resizing it with learned potentials", "space_group": "C2/c", "cell": {"a": 11.027, "b": 10.089, "c": 8.575, "beta": 100.4}, "sites": [["Na", "4e", 0, 0.5757, 0.25], ["Na", "4e", 0, 0.8946, 0.25], ["Hf", "4c", 0.25, 0.25, 0], ["Si", "8f", 0.0499, 0.2825, 0.4276], ["Si", "8f", 0.2377, 0.0703, 0.3593], ["O", "4e", 0, 0.34, 0.25], ["O", "8f", 0.0564, 0.2652, 0.9692], ["O", "8f", 0.1182, 0.1415, 0.4154], ["O", "8f", 0.1404, 0.4004, 0.5058], ["O", "8f", 0.2125, 0.0858, 0.8519], ["O", "8f", 0.2368, 0.3678, 0.8036]]}}, "notes_on_the_results": {"notes": ["Through its 9 O, Na1 shares edges with 3 Na, 2 Hf and 6 Si, and corners with 2 Si. Through its 6 O, Na2 shares edges with 1 Na, 2 Hf and 2 Si, and corners with 4 Si. Through its 6 O, Hf shares edges with 4 Na, and corners with 6 Si. Through its 4 O, Si1 shares edges with 2 Na, and corners with 2 Na, 1 Hf and 3 Si (Si–O–Si 138 to 144°). Through its 4 O, Si2 shares edges with 2 Na, and corners with 1 Na, 2 Hf and 2 Si (Si–O–Si 142 to 144°).", "The relaxed crystal is itself among the listed phases, one built by analogy with a form of Na₂ZrSi₄O₁₁.", "No moments survive from a start with parallel spins.", "The band gap is indirect, from the zone-boundary point k = (1, 0, 0) to Γ. The least direct gap lies at Γ. Here k is in the reciprocal axes of the conventional cell."]}, "run_times": {"relaxation_and_ground_state": ["The learned potential PET-MAD, first guess at the structure, which DFT may not use (36 atoms): 22 s on 4 vCPUs (Intel Xeon).", "r²SCAN single point, 2 runs (36 atoms): 13 s (24 k-points, spin-polarised) and 29 s (100 k-points) on 16 vCPUs (Intel Xeon).", "r²SCAN single point (36 atoms, 18 k-points): 74 s on 4 vCPUs (Intel Xeon).", "r²SCAN relaxation (36 atoms, 24 k-points, 6 steps): 14 s on 16 vCPUs (Intel Xeon).", "r²SCAN single point with band energies, 2 runs (36 atoms, 24 k-points): 12 s (bands at 20 k-points) and 19 s (bands at 81 k-points) on 16 vCPUs (Intel Xeon).", "r²SCAN+SOC single point with band energies (36 atoms, 18 k-points, bands at 11 k-points): 36 s on 16 vCPUs (Intel Xeon).", "Together these used 39 vCPU-minutes."]}}